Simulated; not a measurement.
{"formula": "Zn(OH)2", "space_group": "P2_12_12_1", "property": "band gap", "method": {"name": "HSE06, without phonons or spin–orbit coupling, but for the values that name the coupling", "program": "dft"}, "values": {"band_gap_eV": 4.99, "gap_type": "direct", "valence_top_at": "Γ", "conduction_bottom_at": "Γ", "least_direct_gap_eV": 4.99, "band_gap_with_spin_orbit_eV": 4.99}, "structure": {"cell": {"a": 4.921, "b": 5.236, "c": 8.063}, "sites": [["Zn", "4a", 0.0617, 0.1561, 0.1268], ["O", "4a", 0.1349, 0.6107, 0.5821], ["O", "4a", 0.1872, 0.836, 0.2201], ["H", "4a", 0.143, 0.1376, 0.7827], ["H", "4a", 0.1953, 0.4366, 0.6086]], "relaxed_in": "r²SCAN", "starting_structure": "a calculated one from the Materials Project"}, "ground_state": {"method": "r²SCAN", "program": "dft", "energy_above_hull_meV_per_atom": 1, "band_gap_eV": 3.51, "magnetic_order": "none"}, "notes_on_the_results": {"notes": ["Spin–orbit coupling doesn't change the gap in r²SCAN on this structure, and so is taken not to change HSE06's."], "on_the_method": {"known_error": "In our tests on crystals other than halides to which it gave 4 to 6 eV, HSE06 missed 14 measured band gaps by 0.4 eV on average, nearly always too narrow, and 28 edges of absorption by as much, either way."}}, "run_times": {"this_property": ["HSE06 single point with band energies (20 atoms, 24 k-points, bands at 4 k-points): 18 s on 16 vCPUs (AMD EPYC).", "r²SCAN+SOC single point with band energies (20 atoms, 48 k-points, with a search for the band edges over many further k-points): 42 s on 16 vCPUs (AMD EPYC).", "Together these used 16 vCPU-minutes.", "Of these, the runs added for a study of the band edges with spin–orbit coupling (methods run: r²SCAN+SOC) used 11 vCPU-minutes.", "A calculation may also rest on runs that weren't added for it."]}}